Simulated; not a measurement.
{"formula": "Pd2GaAl4", "space_group": "R-3m", "property": "orbital make-up of the electronic states", "method": {"name": "r²SCAN, with Löwdin's projections of the states", "program": "our DFT code", "known_error": "In our tests on 61 crystals, our DFT code and VASP agreed within 0.05 eV on a centre and 1 point on a share nine times in ten, but another choice of orbitals often changes a share by 10 to 60% of itself, and typically moves a centre by 0.1 eV, or by 0.3 for an early metal's d and 0.7 for a metal's p."}, "notes": ["Our DFT code projects the states on free atoms' orbitals, made orthogonal by Löwdin's method, and our own script averages over energy, so counts and shares are approximate.", "A shell's centre is the mean energy of the middle 80% of its filled states, over all its element's atoms, and its marks are the means around their 10% and 90% points. Its count includes its share of the bonds, so a formally empty shell has one too.", "Energies are from the Fermi level, and states are counted down to −12 eV, or −17 for Ga 4s, Ga 4p and Al 3p. A shell may have gaps between its marks, so its centre is a mean and needn't be a level. Weight in a distant band can pull a mark far out, and the centre too.", "Densities of states are of both spins, and are converged to about 5%, except beside narrow peaks and in dips. Those at the Fermi level are averaged over about 0.1 eV, so beside a steep edge they take in its tail.", "The rest of the states lies in shells that aren't named, such as most elements' outer s, or in no orbital, as between the atoms. Most metals' empty p shells aren't projected on, so their neighbours' counts and shares take in part of that weight."], "values": {"filled_shells": {"Pd 4d": {"electrons_per_atom": 9.3, "centre_eV": -4.37, "lower_mark_eV": -5.7, "upper_mark_eV": -2.9}, "Ga 4s": {"electrons_per_atom": 1.1, "centre_eV": -6.63, "lower_mark_eV": -9.1, "upper_mark_eV": -2.1}, "Ga 4p": {"electrons_per_atom": 2.3, "centre_eV": -3.04, "lower_mark_eV": -6.9, "upper_mark_eV": -0.5}, "Al 3p": {"electrons_per_atom": 2.0, "centre_eV": -3.42, "lower_mark_eV": -7.5, "upper_mark_eV": -0.5}}, "states_at_the_fermi_level_per_eV_per_atom": 0.34, "mean_states_per_eV_per_atom_in_ranges_from_the_fermi_level": {"−1.5 to 0 eV": 0.43, "−0.3 to 0 eV": 0.39, "0 to 0.3 eV": 0.31, "0 to 1.5 eV": 0.27}, "shares_at_the_fermi_level_percent": {"Al 3p": 57, "Ga 4p": 16, "Pd 4d": 11, "Ga 4s": 2, "the rest": 14}, "states_at_the_fermi_level_per_eV_per_atom_of_its_element": {"Pd 4d": 0.13, "Ga 4s": 0.039, "Ga 4p": 0.37, "Al 3p": 0.34}}, "structure": {"cell": {"a": 4.062, "c": 25.793}, "sites": [["Pd", "6c", 0, 0, 0.0975], ["Ga", "3a", 0, 0, 0], ["Al", "6c", 0, 0, 0.1969], ["Al", "6c", 0, 0, 0.3935]], "relaxed_in": "r²SCAN", "starting_structure": "a calculated one from the Alexandria database"}, "ground_state": {"method": "r²SCAN", "program": "our DFT code", "energy_above_hull_meV_per_atom": 114, "magnetic_order": "none"}, "notes_on_the_results": {"notes": ["Within 1.5 eV of the Fermi level the density of states, per eV and atom and averaged over about 0.1 eV, is highest (0.51) at −1.05 eV. Within 1.5 eV of the Fermi level it is lowest (0.22) at +1.40 eV."]}, "run_times": {"this_property": ["Our DFT code, r²SCAN single point with density of states (7 atoms, 10×10×10 k-mesh, 19×19×19 k-mesh for the density of states): 17 s on 16 vCPUs (AMD EPYC)."]}}